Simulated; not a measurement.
{"formula": "CsNaHfBr6", "space_group": "P-31c", "property": "orbital make-up of the electronic states", "method": {"name": "r²SCAN+rVV10, with Löwdin's projections of the states", "program": "our DFT code", "known_error": "In our tests on 61 crystals, our DFT code and VASP agreed within 0.05 eV on a centre and 1 point on a share nine times in ten, but another choice of orbitals often changes a share by 10 to 60% of itself, and typically moves a centre by 0.1 eV, or by 0.3 for an early metal's d and 0.7 for a metal's p."}, "notes": ["Our DFT code projects the states on free atoms' orbitals, made orthogonal by Löwdin's method, and our own script averages over energy, so counts and shares are approximate.", "A shell's centre is the mean energy of the middle 80% of its filled states, over all its element's atoms, and its marks are the means around their 10% and 90% points. Its count includes its share of the bonds, so a formally empty shell has one too.", "Energies are from the valence-band top, and states are counted down to −17 eV. A shell may have gaps between its marks, so its centre is a mean and needn't be a level. Weight in a distant band can pull a mark far out, and the centre too.", "The shares of the highest filled and the lowest empty state are means over any states that are degenerate with them. Those within 0.3 eV can differ, since a flatter band nearby can outweigh that state.", "The rest of the states lies in shells that aren't named, such as most elements' outer s, or in no orbital, as between the atoms. Most metals' empty p shells aren't projected on, so their neighbours' counts and shares take in part of that weight.", "The empty d shell of Cs isn't projected on, so the other atoms' shares take in part of that weight.", "These states are calculated without spin–orbit coupling, which would split Br 4p, Cs 5p and Hf 5d.", "The remaining notes are on the crystal's structure and ground state.", "The gap of a halide in r²SCAN+rVV10 is typically 25 to 35% too narrow, by our tests.", "With spin–orbit coupling a gap in r²SCAN+rVV10 is usually too narrow, so it needn't be nearer the real one than the gap without."], "values": {"filled_shells": {"Cs 5p": {"electrons_per_atom": 6.0, "centre_eV": -6.43, "lower_mark_eV": -6.5, "upper_mark_eV": -6.3}, "Hf 5d": {"electrons_per_atom": 2.5, "centre_eV": null, "lower_mark_eV": null, "upper_mark_eV": -1.6}, "Br 4p": {"electrons_per_atom": 5.5, "centre_eV": -1.11, "lower_mark_eV": -2.4, "upper_mark_eV": -0.1}}, "shares_within_0.3_eV_of_the_valence_band_top_percent": {"Br 4p": 99, "the rest": 1}, "shares_within_0.3_eV_of_the_conduction_band_bottom_percent": {"Hf 5d": 76, "Br 4p": 17, "the rest": 7}, "shares_of_the_highest_filled_state_percent": {"Br 4p": 99, "the rest": 1}, "shares_of_the_lowest_empty_state_percent": {"Hf 5d": 76, "Br 4p": 14, "the rest": 10}}, "structure": {"cell": {"a": 7.206, "c": 15.67}, "sites": [["Cs", "2b", 0, 0, 0], ["Na", "2c", "1/3", "2/3", 0.25], ["Hf", "2d", "2/3", "1/3", 0.25], ["Br", "12i", 0.0306, 0.3807, 0.6526]], "relaxed_in": "r²SCAN+rVV10", "starting_structure": "a calculated one from the Alexandria database"}, "ground_state": {"method": "r²SCAN+rVV10", "program": "our DFT code", "energy_above_hull_meV_per_atom": 65, "magnetic_order": "none"}, "notes_on_the_results": {"notes": ["Part of Hf 5d lies far down, among the s bands, which pull its lower mark down to −11.3 eV, and can pull its centre too, which comes out at −2.74 eV, so neither is given as a value.", "The highest energy at which Cs 5p holds most of the states is −6.37 eV, and the next band begins 3.10 eV above that."]}, "run_times": {"this_property": ["Our DFT code, r²SCAN+rVV10 single point with density of states (18 atoms, 48 k-points, 324-point k-mesh for the density of states): 48 s on 16 vCPUs (Intel Xeon)."]}}